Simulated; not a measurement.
{"formula": "AgSbTe", "space_group": "C2/m", "property": "band gap", "method": {"name": "HSE06, without phonons or spin–orbit coupling, but for the values that name the coupling", "program": "dft", "known_error": "In our tests HSE06 closed several narrow gaps, of up to 0.3 eV, and an optical one of 0.75 eV. A zero can also be false where the real crystal has a lower symmetry."}, "notes": ["The calculation keeps the crystal's symmetry, so it could miss a gap that needs orbitals or charges to order, or atoms to pair."], "values": {"band_gap_eV": 0.0, "band_gap_with_spin_orbit_eV": 0.0}, "structure": {"cell": {"a": 7.79, "b": 4.579, "c": 9.373, "beta": 89.98}, "sites": [["Ag", "4i", 0.1852, 0, 0.0618], ["Sb", "4i", 0.1776, 0, 0.5801], ["Te", "4i", 0.4301, 0, 0.8048]], "relaxed_in": "r²SCAN+rVV10", "starting_structure": "a calculated one from the Alexandria database"}, "ground_state": {"method": "r²SCAN+rVV10", "program": "dft", "energy_above_hull_meV_per_atom": 50, "band_gap_eV": 0.0, "band_gap_with_spin_orbit_eV": 0.0, "magnetic_order": "none"}, "notes_on_the_results": {"notes": ["When HSE06 is made self-consistent with spin–orbit coupling, there is still no gap."]}, "run_times": {"this_property": ["HSE06 single point with band energies (6 atoms, 108 k-points, bands at 7 k-points): 85 s on 16 vCPUs (Intel Xeon 6975P-C).", "HSE06 single point (6 atoms, 108 k-points): 26 s on 16 vCPUs (AMD EPYC).", "r²SCAN+SOC single point with band energies (6 atoms, 180 k-points, with a search for the band edges over many further k-points): 28 s on 16 vCPUs (AMD EPYC).", "HSE06+SOC single point with band energies (6 atoms, 108 k-points, bands at 2 k-points): 11 min on 16 vCPUs (AMD EPYC).", "r²SCAN single point, 2 runs (6 atoms): 8 s (50 k-points) and 31 s (512 k-points) on 4 vCPUs.", "r²SCAN single point with band energies (6 atoms, 288 k-points, bands at 341 k-points): 11 s on 16 vCPUs (AMD EPYC).", "Together these used 3.6 vCPU-hours."]}}